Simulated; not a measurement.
{"material": "amorphous Ti₀.₈Al₀.₂O₁.₉ on GaAs", "family": "amorphous insulators on silicon, germanium and other cubic channels", "design": {"channel": "GaAs", "host": "Ti", "guest": "Al", "share": 0.2, "nitrogen": 0}, "what": "one periodic stack of amorphous Ti₀.₈Al₀.₂O₁.₉ and GaAs(001), with two interfaces", "formula": "Al10Ga48Ti40As40O107", "method": "A stack is periodic, with two abrupt interfaces on GaAs(001), and has no native oxide, interlayer, hydrogen or fixed charge. Both of the channel's faces end in Ga. The insulator has just enough extra anions to take the electrons of the faces' cut bonds. The insulator was melted and quenched between the faces by the learned potential PET-MAD, with every mass set to 25 u, under restraints that keep the channel whole, its back bonds free of anions, the anions apart and the film unpolarised. Then r²SCAN relaxed it for up to about eight steps at one k-point, with the channel's inner planes held, and lined up the two sides by the potentials at their atoms. The insulator's edges are medians over 6 cells of the glass alone, which PET-MAD quenched and r²SCAN relaxed. They are from PBE0 with 1/ε∞ of exact exchange, in one snapshot of PET-MAD's zero-point and 300 K vibrations. The channel's edges are HSE06's at r²SCAN's lattice, with the valence edge raised as spin–orbit coupling raises r²SCAN's. The code is our DFT code, but for the channel's lattice and spin–orbit shift and the glass's ε∞, which are VASP's.", "check_against_measurements": {"summary": "This method failed its check, against internal photoemission from one group on 12 channels and photoemission from seven groups on silicon. Between channels, a change in the insulator's conduction edge over the channel's valence edge was 0.68 eV off (root mean square), where 0.5 was allowed and predicting no change gives 0.70. A change of insulator was 0.69 eV off for electrons, against 0.64, and 0.87 for holes, against 0.92. Without silica, both were about twice as far off as predicting no change. Against internal photoemission, the conduction edges of insulators other than silica lay 0.5 eV too low on silicon, on average, and 0.5 eV too high on germanium. Barriers for holes were 0.7 eV too high on average, and Al₂O₃'s and HfO₂'s on silicon 0.9 to 2.3 eV too high. Nine of the alloy channels weren't compared, SiGe among them. The channel's gap, which the barrier for electrons subtracts, is unchecked, as are the density, the permittivity and the bonds.", "properties": {}}, "caveats": ["The potential feels no long-range field, and it sets where the ions near the interface end up, and so the interface's dipole. Melting eight pairs again in r²SCAN moved their mean barriers by up to 0.7 eV, and the standard errors leave that out.", "A stack has a gap if r²SCAN gives it over 0.3 eV at its one k-point. The others are averaged in, and the mean is unsound if they are the majority.", "By our own rule, a cell is partly crystallised if its cations' strongest Bragg peak is over half a perfect crystal's. Glassy ones have 0.15 to 0.4 of it, and some lie between.", "The hybrid's gaps of these glasses can miss those of real films by about 2 eV either way. Silica's is 9.9 eV against a measured 8.9 (Afanas'ev and Stesmans, 2000)."], "this_stack": {"electron_barrier_ev": 0.552, "hole_barrier_ev": 2.935, "r2scan_gap_at_one_k_point_ev": 1.17}, "mean_of_all_stacks": {"electron_barrier_ev": 0.835, "hole_barrier_ev": 2.652, "percent_with_a_gap": 100.0}, "partly_crystallised": false, "strongest_bragg_peak_of_the_cations": 0.218, "mean_atom_of_the_channel_faces": {"bonds_to_insulator_anions": 2.0, "bonds_to_insulator_cations": 0.375, "bonds_along_the_face": 0.0, "share_with_under_four_bonds": 0.0}, "largest_force_left_ev_angstrom": 0.359, "quench_ps": 13.8, "structure_from_learned_potential": {"lattice_angstrom": [[11.336, 0.0, 0.0], [0.0, 11.336, 0.0], [0.0, 0.0, 33.276]], "sites_fractional": [["Ga", 0.9718, 0.9799, 0.4194], ["Ga", 0.2452, 0.255, 0.4296], ["Ga", 0.9755, 0.4607, 0.422], ["Ga", 0.2212, 0.7594, 0.4305], ["Ga", 0.5469, 0.0376, 0.4249], ["Ga", 0.7507, 0.2567, 0.4267], ["Ga", 0.512, 0.538, 0.4301], ["Ga", 0.7586, 0.7358, 0.4264], ["As", 0.1301, 0.3726, 0.3822], ["As", 0.3831, 0.1337, 0.3873], ["As", 0.1255, 0.8822, 0.3804], ["As", 0.3595, 0.6316, 0.3888], ["As", 0.6169, 0.3836, 0.3871], ["As", 0.8681, 0.1291, 0.3822], ["As", 0.6314, 0.875, 0.3856], ["As", 0.8769, 0.6147, 0.3817], ["Ga", 0.002, 0.2484, 0.3409], ["Ga", 0.2582, 0.0069, 0.3417], ["Ga", 0.0006, 0.7483, 0.3407], ["Ga", 0.2507, 0.5027, 0.3416], ["Ga", 0.5001, 0.2551, 0.342], ["Ga", 0.7482, 0.9986, 0.3405], ["Ga", 0.4954, 0.7537, 0.344], ["Ga", 0.746, 0.4973, 0.3409], ["As", 0.125, 0.125, 0.2981], ["As", 0.375, 0.375, 0.2981], ["As", 0.125, 0.625, 0.2981], ["As", 0.375, 0.875, 0.2981], ["As", 0.625, 0.125, 0.2981], ["As", 0.875, 0.375, 0.2981], ["As", 0.625, 0.625, 0.2981], ["As", 0.875, 0.875, 0.2981], ["Ga", 0.0, 0.0, 0.2555], ["Ga", 0.25, 0.25, 0.2555], ["Ga", 0.0, 0.5, 0.2555], ["Ga", 0.25, 0.75, 0.2555], ["Ga", 0.5, 0.0, 0.2555], ["Ga", 0.75, 0.25, 0.2555], ["Ga", 0.5, 0.5, 0.2555], ["Ga", 0.75, 0.75, 0.2555], ["As", 0.125, 0.375, 0.2129], ["As", 0.375, 0.125, 0.2129], ["As", 0.125, 0.875, 0.2129], ["As", 0.375, 0.625, 0.2129], ["As", 0.625, 0.375, 0.2129], ["As", 0.875, 0.125, 0.2129], ["As", 0.625, 0.875, 0.2129], ["As", 0.875, 0.625, 0.2129], ["Ga", 0.0, 0.25, 0.1703], ["Ga", 0.25, 0.0, 0.1703], ["Ga", 0.0, 0.75, 0.1703], ["Ga", 0.25, 0.5, 0.1703], ["Ga", 0.5, 0.25, 0.1703], ["Ga", 0.75, 0.0, 0.1703], ["Ga", 0.5, 0.75, 0.1703], ["Ga", 0.75, 0.5, 0.1703], ["As", 0.125, 0.125, 0.1278], ["As", 0.375, 0.375, 0.1278], ["As", 0.125, 0.625, 0.1278], ["As", 0.375, 0.875, 0.1278], ["As", 0.625, 0.125, 0.1278], ["As", 0.875, 0.375, 0.1278], ["As", 0.625, 0.625, 0.1278], ["As", 0.875, 0.875, 0.1278], ["Ga", 0.0019, 0.9946, 0.085], ["Ga", 0.2535, 0.249, 0.0861], ["Ga", 0.9965, 0.5029, 0.0849], ["Ga", 0.2519, 0.7477, 0.0866], ["Ga", 0.5034, 0.9981, 0.0868], ["Ga", 0.7477, 0.2521, 0.083], ["Ga", 0.4991, 0.5003, 0.083], ["Ga", 0.7492, 0.7522, 0.0834], ["As", 0.1308, 0.3795, 0.0451], ["As", 0.3813, 0.1241, 0.0462], ["As", 0.1286, 0.8671, 0.044], ["As", 0.3771, 0.6344, 0.0424], ["As", 0.618, 0.3739, 0.0371], ["As", 0.8778, 0.119, 0.0431], ["As", 0.6225, 0.8784, 0.042], ["As", 0.8775, 0.6298, 0.0386], ["Ga", 0.9934, 0.2636, 0.0074], ["Ga", 0.2706, 0.9856, 0.0061], ["Ga", 0.0395, 0.7241, 0.9983], ["Ga", 0.2419, 0.5166, 0.003], ["Ga", 0.5153, 0.2147, 0.9974], ["Ga", 0.7421, 0.0088, 0.9996], ["Ga", 0.4707, 0.7855, 0.9986], ["Ga", 0.7637, 0.4886, 0.998], ["O", 0.4331, 0.7358, 0.6485], ["O", 0.241, 0.272, 0.6406], ["Ti", 0.4223, 0.3745, 0.5091], ["O", 0.4035, 0.3406, 0.886], ["O", 0.4282, 0.5831, 0.9009], ["Ti", 0.0928, 0.1154, 0.9342], ["Ti", 0.1001, 0.1904, 0.6607], ["Al", 0.5613, 0.1031, 0.9282], ["O", 0.3639, 0.6007, 0.8183], ["O", 0.1813, 0.695, 0.6012], ["O", 0.2604, 0.6714, 0.7511], ["Ti", 0.4864, 0.8815, 0.661], ["Ti", 0.2768, 0.6923, 0.6467], ["Al", 0.1088, 0.0798, 0.4862], ["Ti", 0.0647, 0.7947, 0.5891], ["O", 0.41, 0.9022, 0.5511], ["O", 0.7911, 0.6552, 0.8328], ["Ti", 0.3888, 0.1589, 0.7777], ["O", 0.8122, 0.8019, 0.7804], ["O", 0.3507, 0.205, 0.7251], ["Ti", 0.9168, 0.7645, 0.828], ["O", 0.7719, 0.4957, 0.9414], ["Ti", 0.0183, 0.4167, 0.8207], ["O", 0.8723, 0.3643, 0.9905], ["O", 0.987, 0.0061, 0.9168], ["O", 0.0213, 0.2575, 0.9506], ["Ti", 0.7125, 0.048, 0.5972], ["Al", 0.5866, 0.1217, 0.5035], ["O", 0.4397, 0.3278, 0.659], ["O", 0.138, 0.6115, 0.9724], ["Al", 0.0892, 0.9053, 0.6872], ["O", 0.5713, 0.7551, 0.8577], ["O", 0.1915, 0.7003, 0.8727], ["O", 0.0854, 0.731, 0.4607], ["O", 0.8903, 0.3225, 0.6087], ["O", 0.5476, 0.0922, 0.6947], ["Ti", 0.8957, 0.4474, 0.5022], ["Ti", 0.8411, 0.6832, 0.5591], ["Ti", 0.1991, 0.164, 0.8444], ["O", 0.6652, 0.3454, 0.6725], ["O", 0.067, 0.7878, 0.8085], ["Ti", 0.8161, 0.5913, 0.8905], ["O", 0.5266, 0.2614, 0.5095], ["Ti", 0.8938, 0.3724, 0.9338], ["O", 0.9495, 0.2253, 0.6818], ["O", 0.9616, 0.9834, 0.7798], ["Ti", 0.2099, 0.6781, 0.8198], ["O", 0.5766, 0.8595, 0.778], ["Ti", 0.5006, 0.5998, 0.8539], ["O", 0.814, 0.9156, 0.9614], ["Ti", 0.9029, 0.8679, 0.9212], ["O", 0.317, 0.3339, 0.4716], ["Ti", 0.5713, 0.2115, 0.6618], ["O", 0.3184, 0.1336, 0.578], ["Ti", 0.9432, 0.2163, 0.5681], ["O", 0.7391, 0.022, 0.7505], ["O", 0.8714, 0.8546, 0.4358], ["O", 0.0101, 0.7659, 0.9449], ["O", 0.5887, 0.9553, 0.9146], ["O", 0.0144, 0.9634, 0.4745], ["O", 0.142, 0.3096, 0.7028], ["O", 0.6309, 0.8721, 0.6938], ["Ti", 0.364, 0.932, 0.5008], ["O", 0.8147, 0.6972, 0.486], ["O", 0.671, 0.2969, 0.8223], ["O", 0.7281, 0.4673, 0.5], ["O", 0.8237, 0.1197, 0.5633], ["O", 0.9031, 0.5478, 0.5489], ["O", 0.1257, 0.1576, 0.4433], ["O", 0.878, 0.8989, 0.8573], ["Ti", 0.4891, 0.2789, 0.8479], ["Ti", 0.7076, 0.4011, 0.7272], ["O", 0.8057, 0.9387, 0.6165], ["Ti", 0.4513, 0.0132, 0.5895], ["O", 0.0681, 0.1494, 0.6054], ["O", 0.0136, 0.506, 0.4729], ["O", 0.3695, 0.9637, 0.6333], ["Ti", 0.0937, 0.6233, 0.9115], ["O", 0.0643, 0.1393, 0.5323], ["Al", 0.8564, 0.9183, 0.7471], ["O", 0.2096, 0.7932, 0.6838], ["O", 0.6043, 0.0554, 0.5507], ["O", 0.7669, 0.4881, 0.7696], ["O", 0.149, 0.9186, 0.5703], ["O", 0.8538, 0.4212, 0.6954], ["O", 0.0376, 0.8726, 0.6371], ["Ti", 0.9997, 0.3833, 0.7201], ["O", 0.1089, 0.5487, 0.8134], ["O", 0.6798, 0.6678, 0.5498], ["O", 0.6491, 0.1196, 0.9741], ["O", 0.1577, 0.0696, 0.9789], ["O", 0.5075, 0.1755, 0.6107], ["O", 0.2618, 0.5535, 0.6708], ["O", 0.3638, 0.8871, 0.9788], ["Ti", 0.3718, 0.2749, 0.6065], ["O", 0.985, 0.3505, 0.7733], ["O", 0.6653, 0.5378, 0.8736], ["O", 0.5245, 0.446, 0.8294], ["O", 0.9685, 0.5025, 0.9111], ["Al", 0.2134, 0.5543, 0.7215], ["O", 0.597, 0.181, 0.8824], ["O", 0.8661, 0.4439, 0.8427], ["O", 0.5502, 0.4518, 0.7392], ["O", 0.0639, 0.5248, 0.7217], ["O", 0.7275, 0.2585, 0.7453], ["Ti", 0.9607, 0.7972, 0.4817], ["O", 0.9208, 0.8799, 0.6992], ["Ti", 0.5854, 0.9642, 0.7337], ["O", 0.9342, 0.3156, 0.5269], ["O", 0.5518, 0.7332, 0.9542], ["O", 0.4978, 0.5132, 0.4872], ["Ti", 0.8235, 0.2938, 0.6554], ["O", 0.2079, 0.1398, 0.8974], ["O", 0.4162, 0.9015, 0.7178], ["Ti", 0.6135, 0.8024, 0.9122], ["Ti", 0.3396, 0.4564, 0.9175], ["Al", 0.7367, 0.219, 0.8628], ["Al", 0.8854, 0.8458, 0.6465], ["O", 0.1427, 0.9133, 0.7386], ["Ti", 0.1702, 0.073, 0.5678], ["Ti", 0.6579, 0.6017, 0.5001], ["O", 0.3138, 0.4444, 0.7386], ["O", 0.8958, 0.7228, 0.6111], ["Ti", 0.287, 0.826, 0.74], ["O", 0.7993, 0.1194, 0.8268], ["O", 0.374, 0.3748, 0.5642], ["Ti", 0.1337, 0.9511, 0.7925], ["O", 0.4906, 0.016, 0.4781], ["O", 0.1327, 0.053, 0.6786], ["O", 0.579, 0.9462, 0.6177], ["O", 0.0749, 0.0481, 0.8388], ["O", 0.7702, 0.7415, 0.9108], ["O", 0.3738, 0.1614, 0.838], ["O", 0.5877, 0.6143, 0.7952], ["Ti", 0.7108, 0.4744, 0.8197], ["O", 0.9637, 0.685, 0.8757], ["O", 0.3417, 0.4348, 0.9702], ["O", 0.2344, 0.088, 0.7887], ["O", 0.1158, 0.2996, 0.841], ["O", 0.3259, 0.8164, 0.4674], ["O", 0.7247, 0.1604, 0.6391], ["O", 0.8269, 0.2679, 0.9007], ["O", 0.4476, 0.1835, 0.9499], ["O", 0.5431, 0.1067, 0.7787], ["O", 0.6225, 0.6552, 0.4458], ["Ti", 0.6574, 0.7528, 0.8049], ["Al", 0.6999, 0.1524, 0.782], ["Ti", 0.4441, 0.4744, 0.7767], ["O", 0.2431, 0.0344, 0.5081], ["Ti", 0.31, 0.3263, 0.6955], ["O", 0.6623, 0.1381, 0.4549], ["O", 0.2715, 0.8507, 0.7961], ["O", 0.191, 0.4949, 0.9051], ["Al", 0.9223, 0.0264, 0.8295], ["O", 0.4182, 0.3135, 0.7914], ["O", 0.9666, 0.7883, 0.54], ["O", 0.8621, 0.3587, 0.4464]]}, "structure_after_r2scan": {"lattice_angstrom": [[11.336, 0.0, 0.0], [0.0, 11.336, 0.0], [0.0, 0.0, 33.276]], "sites_fractional": [["Ga", 0.9617, 0.9658, 0.4201], ["Ga", 0.2445, 0.253, 0.4294], ["Ga", 0.976, 0.4596, 0.4231], ["Ga", 0.2202, 0.7523, 0.4284], ["Ga", 0.5458, 0.0401, 0.4231], ["Ga", 0.7506, 0.2545, 0.4245], ["Ga", 0.5185, 0.5398, 0.4306], ["Ga", 0.7466, 0.7427, 0.4171], ["As", 0.1297, 0.3734, 0.3827], ["As", 0.3822, 0.134, 0.3867], ["As", 0.1218, 0.8799, 0.3806], ["As", 0.3626, 0.6278, 0.3886], ["As", 0.6169, 0.3845, 0.3869], ["As", 0.8696, 0.1235, 0.3825], ["As", 0.6222, 0.8801, 0.3815], ["As", 0.8778, 0.6127, 0.3816], ["Ga", 0.0024, 0.2476, 0.3412], ["Ga", 0.2558, 0.0059, 0.3417], ["Ga", 0.0, 0.7464, 0.3403], ["Ga", 0.2509, 0.5011, 0.3412], ["Ga", 0.5004, 0.2556, 0.3416], ["Ga", 0.7496, 0.0003, 0.3389], ["Ga", 0.4914, 0.7486, 0.3422], ["Ga", 0.7464, 0.4961, 0.3405], ["As", 0.125, 0.125, 0.2981], ["As", 0.375, 0.375, 0.2981], ["As", 0.125, 0.625, 0.2981], ["As", 0.375, 0.875, 0.2981], ["As", 0.625, 0.125, 0.2981], ["As", 0.875, 0.375, 0.2981], ["As", 0.625, 0.625, 0.2981], ["As", 0.875, 0.875, 0.2981], ["Ga", 0.0, 0.0, 0.2555], ["Ga", 0.25, 0.25, 0.2555], ["Ga", 0.0, 0.5, 0.2555], ["Ga", 0.25, 0.75, 0.2555], ["Ga", 0.5, 0.0, 0.2555], ["Ga", 0.75, 0.25, 0.2555], ["Ga", 0.5, 0.5, 0.2555], ["Ga", 0.75, 0.75, 0.2555], ["As", 0.125, 0.375, 0.2129], ["As", 0.375, 0.125, 0.2129], ["As", 0.125, 0.875, 0.2129], ["As", 0.375, 0.625, 0.2129], ["As", 0.625, 0.375, 0.2129], ["As", 0.875, 0.125, 0.2129], ["As", 0.625, 0.875, 0.2129], ["As", 0.875, 0.625, 0.2129], ["Ga", 0.0, 0.25, 0.1703], ["Ga", 0.25, 0.0, 0.1703], ["Ga", 0.0, 0.75, 0.1703], ["Ga", 0.25, 0.5, 0.1703], ["Ga", 0.5, 0.25, 0.1703], ["Ga", 0.75, 0.0, 0.1703], ["Ga", 0.5, 0.75, 0.1703], ["Ga", 0.75, 0.5, 0.1703], ["As", 0.125, 0.125, 0.1278], ["As", 0.375, 0.375, 0.1278], ["As", 0.125, 0.625, 0.1278], ["As", 0.375, 0.875, 0.1278], ["As", 0.625, 0.125, 0.1278], ["As", 0.875, 0.375, 0.1278], ["As", 0.625, 0.625, 0.1278], ["As", 0.875, 0.875, 0.1278], ["Ga", 0.0015, 0.9954, 0.0854], ["Ga", 0.2532, 0.2489, 0.0862], ["Ga", 0.9972, 0.5016, 0.085], ["Ga", 0.253, 0.7475, 0.0865], ["Ga", 0.504, 0.9977, 0.0864], ["Ga", 0.7484, 0.2511, 0.0828], ["Ga", 0.4999, 0.4998, 0.0832], ["Ga", 0.7497, 0.7514, 0.0835], ["As", 0.1311, 0.3784, 0.0446], ["As", 0.3807, 0.124, 0.0459], ["As", 0.1285, 0.8688, 0.0446], ["As", 0.3809, 0.6357, 0.0421], ["As", 0.6163, 0.3709, 0.037], ["As", 0.8784, 0.1178, 0.0421], ["As", 0.625, 0.8785, 0.0412], ["As", 0.8758, 0.6266, 0.0389], ["Ga", 0.9959, 0.261, 0.0065], ["Ga", 0.2701, 0.9851, 0.0062], ["Ga", 0.0363, 0.7243, 0.0011], ["Ga", 0.2443, 0.5167, 0.004], ["Ga", 0.5133, 0.2137, 0.9968], ["Ga", 0.7407, 0.0119, 0.9982], ["Ga", 0.472, 0.7887, 0.9979], ["Ga", 0.7634, 0.4829, 0.9986], ["O", 0.4419, 0.7287, 0.6404], ["O", 0.2518, 0.2516, 0.64], ["Ti", 0.4258, 0.3717, 0.5082], ["O", 0.4004, 0.3337, 0.8864], ["O", 0.4426, 0.5736, 0.904], ["Ti", 0.0987, 0.1146, 0.9328], ["Ti", 0.1051, 0.1671, 0.6581], ["Al", 0.5623, 0.1104, 0.9264], ["O", 0.3662, 0.6504, 0.8307], ["O", 0.1904, 0.6822, 0.5983], ["O", 0.3361, 0.658, 0.7433], ["Ti", 0.4938, 0.872, 0.6547], ["Ti", 0.2877, 0.6819, 0.6423], ["Al", 0.1096, 0.0705, 0.4832], ["Ti", 0.0744, 0.784, 0.587], ["O", 0.4144, 0.8998, 0.5483], ["O", 0.7982, 0.6494, 0.8336], ["Ti", 0.4063, 0.1459, 0.7765], ["O", 0.8221, 0.7895, 0.7804], ["O", 0.3535, 0.1849, 0.7242], ["Ti", 0.9206, 0.764, 0.8302], ["O", 0.769, 0.4933, 0.9415], ["Ti", 0.0474, 0.4236, 0.8229], ["O", 0.8721, 0.3601, 0.9895], ["O", 0.9962, 0.0027, 0.9159], ["O", 0.0245, 0.2572, 0.9493], ["Ti", 0.7285, 0.0295, 0.5955], ["Al", 0.5898, 0.1183, 0.5014], ["O", 0.4497, 0.3149, 0.6592], ["O", 0.1373, 0.6129, 0.9748], ["Al", 0.1038, 0.8872, 0.6862], ["O", 0.5836, 0.7516, 0.8561], ["O", 0.1884, 0.7231, 0.8839], ["O", 0.082, 0.7172, 0.4571], ["O", 0.9143, 0.3038, 0.607], ["O", 0.5665, 0.0845, 0.6919], ["Ti", 0.8927, 0.4294, 0.5024], ["Ti", 0.8518, 0.6613, 0.5561], ["Ti", 0.2103, 0.1588, 0.8431], ["O", 0.6897, 0.3261, 0.6734], ["O", 0.0725, 0.7979, 0.8142], ["Ti", 0.813, 0.5931, 0.8944], ["O", 0.5298, 0.2575, 0.5083], ["Ti", 0.8957, 0.3685, 0.9331], ["O", 0.9484, 0.1692, 0.6741], ["O", 0.9662, 0.9773, 0.7776], ["Ti", 0.2139, 0.6996, 0.8316], ["O", 0.5853, 0.8396, 0.7731], ["Ti", 0.5006, 0.5993, 0.8551], ["O", 0.8091, 0.9235, 0.9575], ["Ti", 0.9052, 0.8687, 0.9206], ["O", 0.3182, 0.3299, 0.4719], ["Ti", 0.5842, 0.205, 0.6594], ["O", 0.3307, 0.1281, 0.5734], ["Ti", 0.9517, 0.1955, 0.5649], ["O", 0.7502, 0.9987, 0.7449], ["O", 0.8581, 0.8442, 0.4396], ["O", 0.0031, 0.7659, 0.9482], ["O", 0.5877, 0.9631, 0.9116], ["O", 0.0142, 0.9521, 0.4743], ["O", 0.1402, 0.3006, 0.699], ["O", 0.6333, 0.8546, 0.6889], ["Ti", 0.3673, 0.9244, 0.4975], ["O", 0.8279, 0.6791, 0.4948], ["O", 0.6722, 0.3267, 0.8274], ["O", 0.7279, 0.457, 0.4984], ["O", 0.8503, 0.0778, 0.5623], ["O", 0.9075, 0.5197, 0.5513], ["O", 0.126, 0.1519, 0.4412], ["O", 0.8768, 0.9017, 0.8565], ["Ti", 0.4927, 0.291, 0.8465], ["Ti", 0.7383, 0.3844, 0.7274], ["O", 0.8105, 0.9292, 0.6241], ["Ti", 0.4656, 0.0105, 0.5846], ["O", 0.0842, 0.1321, 0.6022], ["O", 0.0151, 0.4893, 0.4755], ["O", 0.383, 0.9642, 0.6306], ["Ti", 0.093, 0.6265, 0.9165], ["O", 0.0768, 0.1385, 0.5294], ["Al", 0.8699, 0.8986, 0.7452], ["O", 0.2234, 0.7738, 0.6834], ["O", 0.6134, 0.0523, 0.5487], ["O", 0.7903, 0.4844, 0.7662], ["O", 0.1587, 0.9095, 0.5684], ["O", 0.8867, 0.3937, 0.6949], ["O", 0.0519, 0.8602, 0.6362], ["Ti", 0.032, 0.4023, 0.7213], ["O", 0.1273, 0.5621, 0.8196], ["O", 0.6882, 0.6475, 0.5522], ["O", 0.648, 0.1237, 0.9733], ["O", 0.16, 0.0723, 0.9782], ["O", 0.5145, 0.1704, 0.6085], ["O", 0.2851, 0.5409, 0.665], ["O", 0.3634, 0.8882, 0.9784], ["Ti", 0.3798, 0.2658, 0.6045], ["O", 0.0211, 0.3655, 0.7737], ["O", 0.6731, 0.5272, 0.8715], ["O", 0.478, 0.4541, 0.8272], ["O", 0.9673, 0.504, 0.9136], ["Al", 0.2543, 0.5536, 0.7166], ["O", 0.5992, 0.1877, 0.8805], ["O", 0.8912, 0.4434, 0.84], ["O", 0.5785, 0.4394, 0.7335], ["O", 0.1021, 0.5413, 0.7216], ["O", 0.7455, 0.2463, 0.7501], ["Ti", 0.9623, 0.782, 0.4818], ["O", 0.9369, 0.8549, 0.6989], ["Ti", 0.5904, 0.9445, 0.729], ["O", 0.9064, 0.2852, 0.5238], ["O", 0.5503, 0.742, 0.9519], ["O", 0.5015, 0.5107, 0.4868], ["Ti", 0.8438, 0.2694, 0.6527], ["O", 0.2155, 0.1285, 0.8954], ["O", 0.4227, 0.8993, 0.7151], ["Ti", 0.6141, 0.8102, 0.9106], ["Ti", 0.3425, 0.4536, 0.9179], ["Al", 0.7383, 0.2235, 0.86], ["Al", 0.9011, 0.8285, 0.646], ["O", 0.1513, 0.8939, 0.7377], ["Ti", 0.1839, 0.0631, 0.5637], ["Ti", 0.6671, 0.596, 0.5007], ["O", 0.3325, 0.4271, 0.7341], ["O", 0.909, 0.7154, 0.6082], ["Ti", 0.3054, 0.8135, 0.7393], ["O", 0.7966, 0.1181, 0.8234], ["O", 0.3796, 0.3702, 0.5637], ["Ti", 0.1401, 0.9471, 0.7902], ["O", 0.493, 0.012, 0.4763], ["O", 0.1506, 0.0351, 0.6775], ["O", 0.5884, 0.9315, 0.6122], ["O", 0.0766, 0.0538, 0.835], ["O", 0.7688, 0.7413, 0.9116], ["O", 0.3835, 0.1671, 0.8344], ["O", 0.5992, 0.5969, 0.7939], ["Ti", 0.7436, 0.4787, 0.8194], ["O", 0.9622, 0.6891, 0.8787], ["O", 0.3418, 0.4338, 0.9705], ["O", 0.2485, 0.0747, 0.7885], ["O", 0.141, 0.3014, 0.8413], ["O", 0.3257, 0.807, 0.4659], ["O", 0.7301, 0.1545, 0.6314], ["O", 0.8337, 0.2675, 0.8975], ["O", 0.4465, 0.1859, 0.9488], ["O", 0.5564, 0.0825, 0.7756], ["O", 0.6339, 0.6555, 0.4463], ["Ti", 0.6643, 0.739, 0.8032], ["Al", 0.7114, 0.1193, 0.776], ["Ti", 0.4698, 0.4599, 0.7689], ["O", 0.2453, 0.0251, 0.5042], ["Ti", 0.3171, 0.304, 0.6933], ["O", 0.6627, 0.1353, 0.4527], ["O", 0.2759, 0.84, 0.7949], ["O", 0.1947, 0.5032, 0.9063], ["Al", 0.925, 0.0256, 0.827], ["O", 0.4597, 0.2969, 0.7837], ["O", 0.9846, 0.7697, 0.5386], ["O", 0.8626, 0.3544, 0.4447]]}, "definitions": "The barrier for holes is the channel's valence edge less the insulator's, and that for electrons is the insulator's conduction edge less the channel's. By our own rule, the glass's valence edge passes over one filled level for every 20 anions, which in oxides usually puts it 0.2 to 0.7 eV under the highest, and with nitrogen can put it further. Its conduction edge passes over up to as many empty levels that are spread over fewer than ten atoms.", "run_times": ["r²SCAN and HSE06 on the channel's crystal in our DFT code (8 atoms): 46 s on 16 vCPUs (Intel Xeon).", "melt, quench and vibrations of the glass with PET-MAD, 6 runs (116 atoms): 2,775 to 2,867 s each on 4 vCPUs (AMD EPYC).", "r²SCAN relaxation of the glass in our DFT code, 6 runs (116 atoms): 217 to 786 s each on 16 vCPUs (AMD EPYC, Intel Xeon).", "levels of the glass in our DFT code, once with HSE06 and twice with dielectric-dependent PBE0, 6 runs (116 atoms): 371 to 501 s each on 16 vCPUs (AMD EPYC, Intel Xeon).", "melt and quench of the insulator on the channel with PET-MAD, 10 runs (245 atoms): 819 to 1,539 s each on 16 vCPUs (AMD EPYC, Intel Xeon).", "r²SCAN relaxation of the stack in our DFT code, 10 runs (245 atoms): 288 to 1,048 s each on 16 vCPUs (AMD EPYC, Intel Xeon)."]}